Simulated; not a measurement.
{"formula": "Sr2Pt5Ge3", "space_group": "Ibam", "property": "plasma frequency and Fermi velocity", "method": {"name": "r²SCAN", "program": "The DFT code and BoltzTraP2 26.3.1", "known_error": "In our tests on 28 metals, its plasma frequencies missed the measured ones by 13% in the median and were mostly too high, most of all in the magnets Fe and FeSn, at 1.7 and 2.6 times the measured."}, "notes": ["BoltzTraP2 interpolated the bands from 1718 irreducible k-points. The sums over the Fermi surface are at 300 K, without spin–orbit coupling. The plasma frequency is Drude's, unscreened. All electrons are taken to have one mean free path λ, which isn't calculated. Correlations that make electrons heavier are left out."], "values": {"plasma_frequency_eV": 3.18, "rms_fermi_velocity_1e5_m_per_s": 4.45, "resistivity_times_mean_free_path_1e-16_ohm_m2": 23.3, "lowest_plasma_frequency_eV": 2.05, "highest_plasma_frequency_eV": 4.36, "resistivity_times_mean_free_path_along_best_axis_1e-16_ohm_m2": 13.5, "resistivity_times_mean_free_path_along_worst_axis_1e-16_ohm_m2": 43.6}, "structure": {"cell": {"a": 9.605, "b": 12.602, "c": 6.576}, "sites": [["Sr", "8j", 0.2444, 0.3671, 0], ["Pt", "4a", 0, 0, 0.25], ["Pt", "8g", 0, 0.2255, 0.25], ["Pt", "8j", 0.1154, 0.6168, 0], ["Ge", "4b", 0.5, 0, 0.25], ["Ge", "8j", 0.129, 0.1176, 0]], "relaxed_in": "r²SCAN", "starting_structure": "a calculated one from the Alexandria database"}, "ground_state": {"method": "r²SCAN", "program": "dft", "energy_above_hull_meV_per_atom": 16, "magnetic_order": "none"}, "notes_on_the_results": {"notes": ["The plasma frequency is 4.36 eV along c, 2.65 along a and 2.05 along b, with a root mean square of 3.18. On their own k-mesh, these sums have 0.39 states per eV and atom at the Fermi level.", "The resistivity times λ is 13.5 × 10⁻¹⁶ Ω m² along c, 31.6 along a and 43.6 along b, with a harmonic mean of 23.3."]}, "run_times": {"this_property": ["r²SCAN single point with band energies, 11 runs (20 atoms, 144 k-points): from 13 s (bands at 38 k-points) to 93 s (bands at 320 k-points) on 16 vCPUs, summing to 10 min.", "BoltzTraP2, band interpolation and Boltzmann transport, 5 runs (20 atoms, 8 bands): from 2 s (38 irreducible k-points) to 15 s (1,718 irreducible k-points) on 4 vCPUs (AMD EPYC), summing to 29 s.", "Together these used 2.8 vCPU-hours."]}}